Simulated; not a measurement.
{"formula": "Sr2ZnWO6", "space_group": "P2_1/c", "property": "relaxed structure and formation energy", "method": {"name": "r²SCAN", "program": "dft", "known_error": "On oxides and halides in our tests, it missed measured formation enthalpies by 0.07 eV per atom and volumes by 1% on average. Its competing phases and elements may have used any of our builds. Put on one zero, their energies agreed within 0.13 meV per atom in nine of ten, but about one magnetic run in fifty ended in another state."}, "notes": ["The values with spin–orbit coupling rest on a further run, with no atom moved. All the others leave it out.", "The hull is built from a list of measured and predicted phases of these elements, in the same method. Most of those were relaxed by a learned potential and then loosely by DFT, which in a few left the potential's cell as it was.", "In our tests the cohesive energies of 22 transition metals missed by 0.4 eV per atom on average, and a compound carries its elements' errors in proportion.", "A label such as O1 counts that element's sites, in the structure's order.", "The formation energy is relative to fcc Sr (ferromagnetic in r²SCAN, unlike the real metal; the moments lower that metal by about 8 meV per Sr atom), hcp Zn, bcc W and O₂ molecules.", "In a wide-gap oxide of Ti, V, Nb, Ta, Mo or W, the gap in r²SCAN is typically 0 to 15% below the measured edge of absorption, by our tests.", "With spin–orbit coupling a gap in r²SCAN is usually too narrow, so it needn't be nearer the real one than the gap without."], "values": {"formation_energy_eV_per_atom": -2.708, "energy_above_hull_meV_per_atom": 0, "cohesive_energy_eV_per_atom": 5.72, "band_gap_eV": 3.43, "gap_is_direct": false, "least_direct_gap_eV": 3.61, "density_g_per_cm3": 6.92, "volume_Å3_per_atom": 12.5, "magnetic_order": "none", "formation_energy_with_spin_orbit_eV_per_atom": -2.703, "band_gap_with_spin_orbit_eV": 3.33, "least_direct_gap_with_spin_orbit_eV": 3.44, "dimensions_of_bonding": 3, "is_polar": false, "nearest_neighbours_Å": {"W–O": 1.92, "Zn–O": 2.09, "Sr–O": 2.54}, "neighbours": {"Sr": "12 O at 2.54 to 3.15 Å [distorted SrO₁₂ cuboctahedron]", "Zn": "6 O at 2.09 Å [ZnO₆ octahedron]", "W": "6 O at 1.92 Å [WO₆ octahedron]", "O1": "1 W at 1.92 Å, 1 Zn at 2.09 Å (W–O–Zn 163°) and 4 Sr at 2.54 to 3.10 Å", "O2": "1 W at 1.92 Å, 1 Zn at 2.09 Å (W–O–Zn 164°) and 4 Sr at 2.57 to 3.14 Å", "O3": "1 W at 1.92 Å, 1 Zn at 2.09 Å (W–O–Zn 163°) and 4 Sr (3 at 2.56 to 2.81 and 1 at 3.15 Å)"}, "shortest_distances_of_other_pairs_Å": {"Sr–Zn": 3.35, "Sr–W": 3.36, "Sr–Sr": 3.95, "Zn–W": 3.96}, "lowest_mixture_of_other_formulas": [{"formula": "Sr2WO5", "space_group": "C2/m", "share_of_atoms": 0.8, "formation_energy_eV_per_atom": -2.97, "structure_is_from": "our own calculations"}, {"formula": "ZnO", "space_group": "P6_3mc", "share_of_atoms": 0.2, "formation_energy_eV_per_atom": -1.636, "structure_is_from": "the Materials Project"}], "energy_above_that_mixture_meV_per_atom": -5}, "measured": ["Measured at an unlisted temperature: a = 5.632 Å, b = 5.608 Å, c = 9.721 Å and β = 125.37° (Day et al., Journal of Solid State Chemistry, 2011; COD 1563083). The relaxed volume is 0.2% smaller. In the measured cell, the relaxed fractional coordinates put every atom within 0.09 Å of its measured place.", "The measured highest Raman-active phonon that isn't an LO mode is 855 cm⁻¹, by Raman scattering, on a powder (Andrews et al., Dalton Transactions, 2015).", "Measured: volume 12.52 Å³/atom (diffraction)."], "structure": {"cell": {"a": 5.627, "b": 5.607, "c": 9.713, "beta": 125.35}, "sites": [["Sr", "4e", 0.2524, 0.0171, 0.7495], ["Zn", "2a", 0, 0, 0], ["W", "2d", 0.5, 0, 0.5], ["O", "4e", 0.2077, 0.0064, 0.2609], ["O", "4e", 0.2665, 0.7172, 0.0273], ["O", "4e", 0.3125, 0.2373, 0.0278]], "relaxed_in": "r²SCAN", "before_relaxation": {"source": "a calculated one from the Materials Project", "space_group": "P-1", "cell": {"a": 8.058, "b": 8.063, "c": 8.071, "alpha": 90.01, "beta": 90.06, "gamma": 90}, "sites": [["Sr", "2i", 0.2494, 0.0088, 0.487], ["Sr", "2i", 0.2505, 0.5086, 0.4903], ["Sr", "2i", 0.2504, 0.5091, 0.9867], ["Sr", "2i", 0.251, 0.0176, 0.9909], ["Zn", "2i", 0.0002, 0.7515, 0.7514], ["Zn", "2i", 0.499, 0.7486, 0.2506], ["W", "2i", 0.0003, 0.2523, 0.7496], ["W", "2i", 0.4984, 0.7517, 0.7506], ["O", "2i", 0.0277, 0.7784, 0.4903], ["O", "2i", 0.0304, 0.2804, 0.9885], ["O", "2i", 0.0323, 0.9864, 0.2184], ["O", "2i", 0.0331, 0.4906, 0.7197], ["O", "2i", 0.2394, 0.2174, 0.7247], ["O", "2i", 0.2388, 0.7104, 0.229], ["O", "2i", 0.2599, 0.7799, 0.7852], ["O", "2i", 0.2619, 0.2724, 0.2816], ["O", "2i", 0.4668, 0.5125, 0.7255], ["O", "2i", 0.4682, 0.7768, 0.5111], ["O", "2i", 0.47, 0.009, 0.2246], ["O", "2i", 0.4703, 0.2773, 0.0098]]}}, "notes_on_the_results": {"notes": ["DFT reaches this structure both by itself and after a learned potential has taken the relaxation's first steps. No distortion of lower symmetry was looked for, except any that an order of spins or orbitals brings, so the crystal may be unstable against one.", "The crystal's relaxation began in space group P-1 with 40 atoms in the primitive cell, and ended within 0.03 Å of the higher symmetry of space group P2_1/c.", "Through its 12 O, Sr shares faces with 6 Sr, 4 Zn and 4 W, and corners with 12 Sr. Through its 6 O, Zn shares faces with 8 Sr, and corners with 6 W. Through its 6 O, W shares faces with 8 Sr, and corners with 6 Zn.", "Another structure of this formula, one from the Materials Project in space group I4/m, lies 1 meV per atom above the crystal, which counts as a tie, and has nearly the same volume.", "The relaxed crystal is itself among the listed phases, one from the Materials Project, and the Materials Project or the COD lists a sample in its space group.", "No moments survive from a start with parallel spins.", "The band gap is indirect, from the zone-boundary point k = (0.5, 0, 0) to Γ. The least direct gap lies at the zone-boundary point k = (0.5, 0, 0). Here k is in the reciprocal axes of the conventional cell."]}, "run_times": {"relaxation_and_ground_state": ["The learned potential PET-MAD, first guess at the structure, which DFT may not use (40 atoms): 13 s on 4 vCPUs (AMD EPYC).", "r²SCAN single point, 4 runs: from 14 s to 24 s (both of those: 40 atoms, 16 k-points, spin-polarised) on 16 vCPUs (Intel Xeon), summing to 80 s.", "r²SCAN single point, 2 runs (20 atoms): 10 s (24 k-points) and 25 s (36 k-points, spin-polarised) on 4 vCPUs (Intel Xeon).", "r²SCAN relaxation, 3 runs: from 8 s (20 atoms, 36 k-points, 2 steps) to 37 s (40 atoms, 16 k-points, 7 steps) on 16 vCPUs (Intel Xeon), summing to 61 s.", "r²SCAN single point with band energies, 2 runs (20 atoms, 36 k-points): 17 s (bands at 60 k-points) and 18 s (bands at 92 k-points) on 16 vCPUs (Intel Xeon).", "r²SCAN single point with band energies (20 atoms, 36 k-points, bands at 10 k-points): 17 s on 4 vCPUs (Intel Xeon).", "r²SCAN+SOC single point with band energies, 2 runs (20 atoms, 24 k-points): 17 s (bands at 12 k-points) and 27 s (with a search for the band edges over many further k-points) on 16 vCPUs (Intel Xeon).", "Together these used 63 vCPU-minutes."]}}